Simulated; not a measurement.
{"formula": "BaPd2As2", "space_group": "I4/mmm", "property": "relaxed structure and ground state", "method": {"name": "optB88-vdW", "program": "VASP 6.6.1", "in_general": "The crystal is relaxed with density functional theory in VASP, a plane-wave PAW code, using optB88-vdW, a nonlocal van der Waals functional, with spin. DFT starts from a learned potential's guess (PET-MAD or PET-OMat) where that lies near the starting structure, and from the starting structure too where the guess goes far. A few collinear magnetic orders are tried wherever a moment survives, and the relaxation keeps the starting symmetry unless such an order lowers it. All this is at 0 K, for perfectly ordered crystals, without zero-point energy, spin–orbit coupling or a Hubbard U. VASP gives the energies, forces and stresses, and our own optimiser moves the atoms and the cell, with the stress corrected for the finite cutoff."}, "values": {"volume_Å3_per_atom": 21.56, "density_g_per_cm3": 7.7, "formation_energy_eV_per_atom": -0.781, "band_gap_eV": 0.0, "magnetic_order": "none"}, "structure": {"cell": {"a": 4.526, "c": 10.525}, "sites": [["Ba", "2a", 0, 0, 0], ["Pd", "4d", 0, 0.5, 0.25], ["As", "4e", 0, 0, 0.3702]], "relaxed_in": "optB88-vdW", "starting_structure": "a calculated one from the Materials Project", "before_relaxation": {"space_group": "I4/mmm", "cell": {"a": 4.531, "c": 10.696}, "sites": [["Ba", "2a", 0, 0, 0], ["Pd", "4d", 0, 0.5, 0.25], ["As", "4e", 0, 0, 0.3681]]}}, "notes_on_the_results": {"notes": ["Relaxed BaPd₂As₂: space group I4/mmm, 5 atoms in the primitive cell, 21.56 Å³ per atom, 7.70 g/cm³", "Neighbours: Ba has 8 Pd at 3.47 Å and 8 As at 3.48 Å [2 more As at 3.90 Å]. Pd has 4 As at 2.59 Å, 4 Pd at 3.20 Å and 4 Ba at 3.47 Å [PdAs₄ tetrahedron, angles 104 to 122°]. As has 4 Pd at 2.59 Å, 1 As at 2.73 Å and 4 Ba at 3.48 Å.", "Formation energy: −0.781 eV per atom, from bcc Ba (space group Im-3m), fcc Pd (space group Fm-3m, ferromagnetic in optB88-vdW, unlike the real metal) and grey As (space group R-3m).", "Magnetism: no moments. No lower state came from starting with parallel spins.", "Band gap (optB88-vdW): none, so it is a metal. The density of states at the Fermi level, averaged over about 0.1 eV, is 0.45 per eV per atom."]}, "run_times": {"this_calculation": ["The learned potential PET-MAD, first guess at the structure, which DFT may not use (5 atoms): 16 s on 4 vCPUs (Intel Xeon).", "VASP, optB88-vdW single point, 4 runs (5 atoms): from 31 s (200 k-points, light settings) to 57 s (432 k-points) on 16 vCPUs, summing to 3.0 min.", "The learned potential PET-OMat, finite-difference Hessian to precondition DFT's relaxation (5 atoms): 9 s on 4 vCPUs (Intel Xeon).", "VASP, optB88-vdW relaxation (5 atoms, 200 k-points, 4 steps): 2.0 min on 16 vCPUs (Intel Xeon).", "VASP, optB88-vdW single point with band energies (5 atoms, 400 k-points, bands at 111 k-points): 97 s on 16 vCPUs (AMD EPYC).", "Together these used 1.8 vCPU-hours."]}}